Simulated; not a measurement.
{"formula": "Ca2La2MgTi3O12", "space_group": "P1", "property": "relaxed structure and formation energy", "method": {"name": "r²SCAN", "program": "dft", "known_error": "On oxides and halides in our tests, it missed measured formation enthalpies by 0.07 eV per atom and volumes by 1% on average. Its competing phases and elements may have used any of our builds. Put on one zero, their energies agreed within 0.13 meV per atom in nine of ten, but about one magnetic run in fifty ended in another state."}, "notes": ["A learned potential took the relaxation's first steps, and DFT finished it. No distortion of lower symmetry was looked for, except any that an order of spins or orbitals brings, so the crystal may be unstable against one.", "The hull is built from a list of measured and predicted phases of these elements, in the same method. Most of those were relaxed by a learned potential and then loosely by DFT, which in a few left the potential's cell as it was.", "In our tests the cohesive energies of 22 transition metals missed by 0.4 eV per atom on average, and a compound carries its elements' errors in proportion.", "A label such as Ca1 counts that element's sites, in the structure's order.", "The relaxed crystal is itself among the listed phases, one from the Materials Project.", "The gap in r²SCAN is typically 20 to 30% too narrow, by our tests."], "caution": "Some of these results are doubtful; see the notes after them.", "structure": {"cell": {"a": 5.471, "b": 5.535, "c": 7.757, "alpha": 89.87, "beta": 89.9, "gamma": 89.79}, "sites": [["Ca", "1a", 0, 0, 0], ["Ca", "1a", 0.496, 0.4152, 0.4827], ["La", "1a", 0.0098, 0.9339, 0.4813], ["La", "1a", 0.5153, 0.4963, 0.0036], ["Mg", "1a", 0.505, 0.9598, 0.2416], ["Ti", "1a", 0.0053, 0.4599, 0.244], ["Ti", "1a", 0.0151, 0.4632, 0.7406], ["Ti", "1a", 0.5139, 0.9675, 0.7452], ["O", "1a", 0.0736, 0.4408, 0.9878], ["O", "1a", 0.2115, 0.1801, 0.2764], ["O", "1a", 0.2186, 0.1783, 0.7038], ["O", "1a", 0.2862, 0.6606, 0.2832], ["O", "1a", 0.2864, 0.6674, 0.6991], ["O", "1a", 0.4233, 0.94, 0.981], ["O", "1a", 0.5734, 0.9784, 0.5029], ["O", "1a", 0.7216, 0.2417, 0.7828], ["O", "1a", 0.7271, 0.2529, 0.2081], ["O", "1a", 0.7921, 0.7446, 0.7837], ["O", "1a", 0.8045, 0.7418, 0.2008], ["O", "1a", 0.9239, 0.4716, 0.4962]], "relaxed_in": "r²SCAN", "before_relaxation": {"source": "a calculated one from the Materials Project", "space_group": "P1", "cell": {"a": 5.526, "b": 5.565, "c": 7.829, "alpha": 89.94, "beta": 89.96, "gamma": 89.9}, "sites": [["Ca", "1a", 0, 0, 0], ["Ca", "1a", 0.495, 0.4327, 0.4836], ["La", "1a", 0.0093, 0.9444, 0.4807], ["La", "1a", 0.5157, 0.5012, 0.0036], ["Mg", "1a", 0.5058, 0.9697, 0.2416], ["Ti", "1a", 0.0061, 0.4679, 0.2424], ["Ti", "1a", 0.0072, 0.4689, 0.741], ["Ti", "1a", 0.5064, 0.9712, 0.7432], ["O", "1a", 0.0805, 0.4509, 0.9879], ["O", "1a", 0.2147, 0.1909, 0.2798], ["O", "1a", 0.2231, 0.1892, 0.701], ["O", "1a", 0.2838, 0.6746, 0.2827], ["O", "1a", 0.2864, 0.6822, 0.6985], ["O", "1a", 0.4256, 0.9512, 0.9807], ["O", "1a", 0.5813, 0.9863, 0.5024], ["O", "1a", 0.7268, 0.2515, 0.7833], ["O", "1a", 0.7308, 0.2588, 0.2039], ["O", "1a", 0.7913, 0.7499, 0.7846], ["O", "1a", 0.8005, 0.7469, 0.2003], ["O", "1a", 0.9241, 0.4815, 0.4958]]}}, "values": {"formation_energy_eV_per_atom": -3.493, "energy_above_hull_meV_per_atom": 14, "cohesive_energy_eV_per_atom": 6.59, "band_gap_eV": 2.68, "gap_is_direct": true, "least_direct_gap_eV": 2.68, "density_g_per_cm3": 5.08, "volume_Å3_per_atom": 11.74, "magnetic_order": "none", "dimensions_of_bonding": 3, "is_polar": true, "nearest_neighbours_Å": {"Ti–O": 1.9, "Mg–O": 2.03, "Ca–O": 2.34, "La–O": 2.37}, "neighbours": {"Ca1": "8 O at 2.34 to 2.77 Å [2 more O at 3.12 to 3.18 Å]", "Ca2": "10 O (8 at 2.35 to 2.80 and 2 at 3.15 Å) and 1 Mg at 3.14 Å [2 more O at 3.30 to 3.38 Å]", "La1 and La2": "11 O at 2.37 to 3.21 Å [1 more O at 3.29 to 3.35 Å]", "Mg": "6 O at 2.03 to 2.07 Å [MgO₆ octahedron]", "Ti1, Ti2 and Ti3": "6 O at 1.90 to 2.11 Å [TiO₆ octahedron, uneven bonds, angles 86 to 94°]", "O1": "2 Ti at 1.95 and 2.02 Å (159° apart), 1 La at 2.44 Å and 1 Ca at 2.48 Å", "O2 and O9": "1 Ti at 1.93 Å, 1 Mg at 2.03 to 2.05 Å, 1 La at 2.37 to 2.38 Å and 2 Ca at 2.59 to 2.64 Å", "O3 and O8": "2 Ti at 1.92 to 2.05 Å (154 to 156° apart), 1 La at 2.48 to 2.49 Å and 2 Ca at 2.63 to 2.80 Å", "O4 and O11": "1 Ti at 1.92 to 1.93 Å, 1 Mg at 2.06 to 2.07 Å, 1 Ca at 2.35 to 2.37 Å and 2 La at 2.59 to 2.67 Å", "O5 and O10": "2 Ti at 1.90 to 2.11 Å (155 to 158° apart), 1 Ca at 2.46 to 2.48 Å and 2 La at 2.66 to 2.84 Å", "O6": "1 Ti at 1.90 Å, 1 Mg at 2.07 Å, 1 Ca at 2.34 Å and 2 La at 2.51 and 3.13 Å", "O7": "1 Ti at 1.91 Å, 1 Mg at 2.06 Å, 1 La at 2.40 Å and 2 Ca at 2.46 and 3.15 Å", "O12": "2 Ti at 1.96 and 2.01 Å (152° apart), 1 Ca at 2.37 Å and 2 La at 2.61 and 3.01 Å"}, "shortest_distances_of_other_pairs_Å": {"La–Mg": 3.16, "Ca–Ti": 3.18, "La–Ti": 3.21, "Ca–La": 3.74, "Mg–Ti": 3.85, "Ti–Ti": 3.85}, "lowest_mixture_of_other_formulas": [{"formula": "CaTiO3", "space_group": "Pnma", "share_of_atoms": 0.5, "formation_energy_eV_per_atom": -3.447, "structure_is_from": "the Materials Project"}, {"formula": "La2MgTiO6", "space_group": "P2_1/c", "share_of_atoms": 0.5, "formation_energy_eV_per_atom": -3.567, "structure_is_from": "the Materials Project"}], "energy_above_that_mixture_meV_per_atom": 14}, "notes_on_the_results": {"notes": ["Through its 8 O, Ca1 shares faces with 3 La and 2 Ti, edges with 2 La, 2 Mg and 2 Ti, and corners with 4 Ca, 1 La and 2 Ti. Through its 10 O, Ca2 shares faces with 4 La, 1 Mg and 3 Ti, edges with 2 La, 1 Mg and 3 Ti, and corners with 8 Ca. Through its 11 O, La1 shares faces with 4 Ca, 2 Mg and 4 Ti, edges with 2 Ca and 2 Ti, and corners with 10 La. Through its 11 O, La2 shares faces with 3 Ca, 2 Mg and 4 Ti, edges with 2 Ca and 2 Ti, and corners with 1 Ca and 10 La. Through its 6 O, Mg shares faces with 1 Ca and 4 La, edges with 3 Ca, and corners with 6 Ti. Through its 6 O, Ti1 shares faces with 2 Ca and 4 La, an edge with 1 Ca, and corners with 1 Ca, 4 Mg and 2 Ti (Ti–O–Ti 152 to 159°). Through its 6 O, Ti2 shares faces with 2 Ca and 2 La, edges with 1 Ca and 2 La, and corners with 1 Ca and 6 Ti (Ti–O–Ti 152 to 159°). Through its 6 O, Ti3 shares faces with 1 Ca and 2 La, edges with 3 Ca and 2 La, and corners with 2 Mg and 4 Ti (Ti–O–Ti 154 to 158°).", "The formation energy is relative to fcc Ca, double hcp La, hcp Mg, ω-Ti (lower in r²SCAN than its usual form) and O₂ molecules.", "Learned potentials relaxed some other structures of this formula and put them higher, and DFT didn't calculate them, so one may still be lower. The nearest is in space group P2_1/c, and is estimated to lie about 10 meV per atom higher.", "No moments survive from a start with parallel spins.", "The band gap is direct, at Γ."]}, "run_times": {"relaxation_and_ground_state": ["The learned potential PET-MAD, first guess at the structure, which DFT may not use (20 atoms): 23 s on 4 vCPUs (AMD EPYC).", "r²SCAN single point, 2 runs (20 atoms): 35 s (36 k-points, spin-polarised) and 83 s (168 k-points) on 4 vCPUs (Intel Xeon).", "r²SCAN relaxation (20 atoms, 36 k-points, 6 steps): 72 s on 4 vCPUs (AMD EPYC 7R43).", "r²SCAN single point with band energies, 2 runs (20 atoms, 36 k-points): 25 s (bands at 23 k-points) and 97 s (bands at 142 k-points) on 4 vCPUs (Intel Xeon).", "Together these used 22 vCPU-minutes."]}}